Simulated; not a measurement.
{"reaction": "BF3 + NH3 → BF2(NH2) + HF", "what": "Exchange of F in boron trifluoride with NH3, in the gas", "ligands": {"NH2": "amido"}, "about": "Each species is calculated as one uncharged molecule in vacuum, in its lowest form found, whatever its form in a real solid, liquid or vapour. Molecules are chosen to fill series, and some have never been made.", "series": ["Exchange of F in MF3 with NH3, in the gas", "Exchange of X in BX3 with NH3, in the gas", "Exchange of F in BF3 with a co-reactant, in the gas"], "method": {"program": "The DFT code, in Gaussian basis sets, with all electrons and scalar relativity (X2C).", "structures": "Shapes, conformers and spins were searched with the learned potential OrbMol-v2. The lowest few of each spin were then relaxed in PBE0-D3(BJ), which also gave the harmonic vibrations. That used x2c-TZVPPall on C and H, and the energies' basis on other atoms.", "energies": "Single points on those structures, each with a search for lower electronic states, in x2c-TZVPPall (quadruple zeta from K on) with added diffuse functions, and with no counterpoise correction. Open shells are unrestricted, and so is a singlet where that lowers it. Each species has the spin that is lowest in ωB97M-V, which is the main method. ωB97M(2) is a double hybrid.", "CCSD(T)": "On restricted Hartree–Fock orbitals, in x2c-TZVPPall, plus MP2's change on going to x2c-QZVPPall with added diffuse functions. Hf to Hg instead have cc-pwCVTZ-PP and cc-pwCVQZ-PP, with core potentials. The valence is correlated, with any shells just under it, and the rest is frozen. It isn't extrapolated to a complete basis.", "thermal_terms": "An ideal gas at 1 bar, of rigid rotors with PBE0-D3(BJ)'s unscaled harmonic vibrations. The entropy of modes under about 100 cm⁻¹ is damped by Grimme's formula. Only one conformer counts, so entropies and free energies of floppy molecules are rough. All the methods share these terms, and the spin–orbit shift.", "charges_and_bond_orders": "Intrinsic charges and spin populations come from the DFT code's own form of intrinsic atomic orbitals, and bond orders are Wiberg–Mayer indices in similar orbitals.", "spin_orbit_coupling": "Only degenerate radicals' first-order lowering is counted, from their PBE0 orbitals, or for a free atom from the DFT code's built-in PBE atom."}, "check_against_measurements": "This reaction counts as unchecked, as the check had too few cases like it. On 30 measured exchange enthalpies (nearly all the mean, per ligand, of replacing all of a centre's halides, methyls or hydrides with HF or water), ωB97M-V is off by a mean of 5 kJ/mol (11%), and passes the marks that were set beforehand.", "check_of_the_search": "Of 139 random reactions that were searched again, with 2.5 times the effort and other random starts, 0 of 263 species and 2 of 32 saddles came out over 4 kJ/mol lower. The largest fall in a barrier was 41 kJ/mol (13%). The reaction enthalpies moved by a mean of 0.1 kJ/mol (0.04%). That leaves out 1 whose repeat hadn't ended.", "products_less_reactants": {"enthalpy_at_298_K_kJ_per_mol": {"ωB97M-V": 21.4, "PBE0-D3(BJ)": 18.1, "r²SCAN-D4": 24.8, "ωB97M(2)": 21.6, "CCSD(T)": 24.2}, "agreement": "The 5 values agree on its sign. They span 7 kJ/mol, or 31% of ωB97M-V's.", "its_parts_kJ_per_mol": {"ωB97M-V electronic energy": 22.7, "spin–orbit shift": 0.0, "PBE0-D3(BJ) zero-point energy": -1.7, "heating to 298 K": 0.3}, "PBE0-D3(BJ)_entropy_at_298_K_J_per_mol_K": -2, "ωB97M-V_Gibbs_energy_at_1_bar_kJ_per_mol": {"298 K": 22, "500 K": 22, "700 K": 21}, "D3(BJ)_dispersion's_part_of_PBE0's_value_kJ_per_mol": -1.4}, "barrier": {"path": "One step, in the reactant's spin, in which one molecule of the co-reactant binds to the centre, and passes a hydrogen to the leaving ligand's donor atom. No other mechanism was searched, and one may be faster. Any complex of the two reactants isn't calculated here. Where a Lewis acid meets a base such as NH3 or H2O, the barrier from their complex can be higher by 100 kJ/mol or more.", "search": "It's the lowest found in 16 tries with the learned potential OrbMol-v2, refined in PBE0-D3(BJ). It was followed downhill to both sides in PBE0-D3(BJ) too.", "check_against_measurements": "This kind of step is unchecked, as the check had no such case. A check on 9 measured activation energies (of β-hydride elimination from alkyls of B, Al and Ga, and of the decay of SiH4, Si2H6 and GeH4) missed its marks, as only 5 gave a saddle in PBE0. With ωB97M-V added for such saddles, 9 of the same cases give one, and ωB97M-V is off by a mean of 10 kJ/mol (6.3%), and most on Si2H6, whose saddle lies under its products. Its changes between like molecules are 83% off, and too few are clear for a verdict.", "from_the_separate_reactants_to_the_saddle_without_tunnelling": {"enthalpy_at_298_K_kJ_per_mol": {"ωB97M-V": 58.0, "PBE0-D3(BJ)": 50.4, "r²SCAN-D4": 48.8, "ωB97M(2)": 63.1, "CCSD(T)": 68.6}, "agreement": "The 5 values agree on its sign. They span 20 kJ/mol, or 34% of ωB97M-V's.", "its_parts_kJ_per_mol": {"ωB97M-V electronic energy": 63.6, "spin–orbit shift": 0.0, "PBE0-D3(BJ) zero-point energy": 0.2, "heating to 298 K": -5.8}, "PBE0-D3(BJ)_entropy_at_298_K_J_per_mol_K": -145, "ωB97M-V_Gibbs_energy_at_1_bar_kJ_per_mol": {"298 K": 101, "500 K": 131, "700 K": 160}, "D3(BJ)_dispersion's_part_of_PBE0's_value_kJ_per_mol": -4.7}, "saddle_in_PBE0-D3(BJ)": {"imaginary_wavenumber_cm⁻¹": 892, "breaking": [{"bond": "N–H", "length_Å": 1.355, "order": 0.36}, {"bond": "B–F", "length_Å": 1.796, "order": 0.34}], "forming": [{"bond": "F–H", "length_Å": 1.1, "order": 0.41}, {"bond": "B–N", "length_Å": 1.513, "order": 0.85}], "moving_hydrogen's_intrinsic_charge_e": 0.44, "centre's_intrinsic_charge_e": 0.89, "atoms_Å": "B 0.000 0.000 0.000; F -0.087 -1.388 -1.135; F -0.244 1.068 -0.754; F 1.185 -0.121 0.591; N -1.183 -0.653 0.680; H -0.870 -1.457 -0.364; H -1.023 -1.021 1.606; H -2.061 -0.157 0.630"}}, "rates": {"method": "Transition-state theory for this one path, with no tunnelling or recrossing, for a free precursor molecule in 100 Pa of the co-reactant. It's capped where the step or its reverse would outrun the collisions of hard spheres 5 Å across. Where the two bind by over about 90 kJ/mol, most of the precursor can be held as their complex, and reacts more slowly than this. It's the forward rate alone, in the high-pressure limit, so a small molecule at a reactor's pressure can be far slower, and a surface far faster. The rates aren't checked against measurements, and an error of 10 kJ/mol changes one 8-fold at 300 °C. The methods share their entropies, whose error can be tenfold too, and isn't in the spread.", "200 °C": {"log10_of_the_rate_per_s": {"ωB97M-V": -4.0, "PBE0-D3(BJ)": -3.2, "r²SCAN-D4": -3.0, "ωB97M(2)": -4.6, "CCSD(T)": -5.2}, "spread_across_methods_in_powers_of_ten": 2.2, "in_ωB97M-V": {"set_by": "the saddle", "ΔH_kJ_per_mol": 58, "log10_of_the_prefactor_of_exp(−ΔH/RT)_per_s": 2.4}}, "300 °C": {"log10_of_the_rate_per_s": {"ωB97M-V": -2.8, "PBE0-D3(BJ)": -2.1, "r²SCAN-D4": -2.0, "ωB97M(2)": -3.3, "CCSD(T)": -3.8}, "spread_across_methods_in_powers_of_ten": 1.8, "in_ωB97M-V": {"set_by": "the saddle", "ΔH_kJ_per_mol": 59, "log10_of_the_prefactor_of_exp(−ΔH/RT)_per_s": 2.6}}, "400 °C": {"log10_of_the_rate_per_s": {"ωB97M-V": -1.9, "PBE0-D3(BJ)": -1.3, "r²SCAN-D4": -1.2, "ωB97M(2)": -2.3, "CCSD(T)": -2.8}, "spread_across_methods_in_powers_of_ten": 1.5, "in_ωB97M-V": {"set_by": "the saddle", "ΔH_kJ_per_mol": 60, "log10_of_the_prefactor_of_exp(−ΔH/RT)_per_s": 2.7}}}, "species": [{"species": "BF3", "name": "boron trifluoride", "formula": "BF3", "spin": "singlet", "starts_relaxed": {"by the learned potential": 16, "by DFT, until clearly higher": 3}, "in_PBE0-D3(BJ)": {"bonds_to_the_centre": [{"ligand": "F", "count": 3, "distances_Å": {"B–F": 1.311}, "bond_order": 0.97, "relaxed_force_constant_N_per_m": 722, "ligand's_intrinsic_charge_e": -0.36}], "angles_degrees": {"F–B–F": [120]}, "centre's_charge_e": {"intrinsic": 1.07, "Bader": 2.48}, "dipole_moment_D": 0.0, "highest_filled_level_eV": -12.24, "orbital_gap_eV": 11.96, "zero_point_energy_kJ_per_mol": 32.9, "entropy_at_298_K_J_per_mol_K": 255, "strongest_harmonic_infrared_bands_[cm⁻¹,km/mol]": [[474, 25], [690, 97], [1481, 890]], "atoms_Å": "B 0.000 0.000 0.000; F -0.401 -1.175 -0.421; F -0.479 1.091 -0.547; F 0.880 0.084 0.968"}}, {"species": "NH3", "name": "ammonia", "formula": "H3N", "smiles": "N", "spin": "singlet"}, {"species": "BF2(NH2)", "name": "aminodifluoroborane", "formula": "H2BF2N", "spin": "singlet", "starts_relaxed": {"by the learned potential": 24, "by DFT, until clearly higher": 3}, "in_PBE0-D3(BJ)": {"bonds_to_the_centre": [{"ligand": "F", "count": 2, "distances_Å": {"B–F": 1.33}, "bond_order": 0.93, "relaxed_force_constant_N_per_m": 650, "ligand's_intrinsic_charge_e": -0.38}, {"ligand": "NH2", "count": 1, "distances_Å": {"B–N": 1.392}, "bond_order": 1.25, "relaxed_force_constant_N_per_m": 676, "ligand's_intrinsic_charge_e": -0.1}], "angles_degrees": {"F–B–F": [118], "F–B–N": [121]}, "centre's_charge_e": {"intrinsic": 0.85, "Bader": 2.41}, "dipole_moment_D": 2.68, "highest_filled_level_eV": -8.7, "orbital_gap_eV": 8.32, "zero_point_energy_kJ_per_mol": 97.0, "entropy_at_298_K_J_per_mol_K": 272, "strongest_harmonic_infrared_bands_[cm⁻¹,km/mol]": [[430, 188], [663, 54], [1425, 368], [1453, 247], [1636, 285]], "atoms_Å": "B 0.000 0.000 0.000; F -1.093 -0.433 0.620; F 1.156 -0.579 0.311; N -0.063 1.024 -0.942; H -0.924 1.472 -1.191; H 0.749 1.364 -1.421"}}, {"species": "HF", "name": "hydrogen fluoride", "formula": "HF", "smiles": "F", "spin": "singlet"}], "run_times": ["search over shapes, conformers and spins, with the learned potential OrbMol-v2, 4 runs (2 to 6 atoms): 10 to 12 s each on 4 vCPUs (AMD EPYC).", "PBE0-D3(BJ) relaxations and vibrations, in the DFT code, 4 runs (2 to 6 atoms): 4 to 36 s each on 4 vCPUs (AMD EPYC).", "single points in four functionals, with PBE0's charges and bond orders, in the DFT code, 5 runs (2 to 8 atoms): 9 to 21 s each on 4 vCPUs (AMD EPYC).", "CCSD(T) in a triple-zeta basis, and MP2 in a quadruple-zeta one, in the DFT code, 3 runs (2 to 4 atoms): 3 to 6 s each on 4 vCPUs (AMD EPYC).", "CCSD(T) in a triple-zeta basis, and MP2 in a quadruple-zeta one, in the DFT code, 2 runs (6 to 8 atoms): 5 to 16 s each on 8 vCPUs (AMD EPYC).", "search for the saddle point, with the learned potential OrbMol-v2 (8 atoms): 65 s on 4 vCPUs (AMD EPYC).", "PBE0-D3(BJ) saddle search and vibrations, in the DFT code (8 atoms): 54 s on 4 vCPUs (AMD EPYC)."]}